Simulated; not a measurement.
{"formula": "CaSc2Se4", "space_group": "Fd-3m", "property": "effective masses", "method": {"name": "r²SCAN+rVV10 without spin–orbit coupling or phonons, as the bare bands' conductivity masses, averaged over each edge's carriers at 300 K", "program": "The DFT code and BoltzTraP2 26.3.1", "known_error": "In our tests against HSE06 with spin–orbit coupling, r²SCAN's mean masses were 8% off for the electrons of 12 semiconductors and 13% off for the holes of nine, which were mostly too light."}, "notes": ["The distance to the next band is the least at one k-point, among the states within 0.1 eV of the edge.", "Spin–orbit coupling splits a degenerate valence top, and in our tests on nine cubic crystals made the holes' density-of-states mass 1.8 times lighter.", "The remaining notes are on the crystal's structure and ground state.", "The gap in r²SCAN+rVV10 is typically 20 to 30% too narrow, by our tests."], "caution": "The crystal's structure or ground state is in some doubt; see the notes after the results.", "values": {"electron_mass_mₑ": 0.7, "electron_density_of_states_mass_mₑ": 1.1, "effective_density_of_conduction_states_at_300_K_per_cm3": 2.8e+19, "conduction_bottom_at": "Γ", "distance_to_the_next_conduction_band_eV": 0.0, "hole_mass_mₑ": 2.1, "hole_density_of_states_mass_mₑ": 6.1, "effective_density_of_valence_states_at_300_K_per_cm3": 3.8e+20, "valence_top_at": "Γ", "distance_to_the_next_valence_band_eV": 0.0}, "structure": {"origin_choice": 2, "cell": {"a": 11.49}, "sites": [["Ca", "8a", 0.125, 0.125, 0.125], ["Sc", "16d", 0.5, 0.5, 0.5], ["Se", "32e", 0.2636, 0.2636, 0.2636]], "relaxed_in": "r²SCAN+rVV10", "starting_structure": "a calculated one from the Open Quantum Materials Database"}, "ground_state": {"method": "r²SCAN+rVV10", "program": "dft", "energy_above_hull_meV_per_atom": 105, "magnetic_order": "none"}, "notes_on_the_results": {"notes": ["Two bands meet at the conduction bottom, to within 5 meV.", "Three bands meet at the valence top, to within 5 meV.", "The remaining notes are on the crystal's structure and ground state.", "Another structure of this formula, one built by analogy with a form of CaSc₂S₄, in space group Pnma, lies 97 meV per atom below the crystal."]}, "run_times": {"this_property": ["r²SCAN+rVV10 single point with band energies (14 atoms, 3×3×3 k-mesh, bands at 10 k-points): 20 s on 4 vCPUs (Intel Xeon).", "r²SCAN+rVV10 single point with band energies, 5 runs (14 atoms, 3×3×3 k-mesh): from 14 s (bands at 61 k-points) to 66 s (bands at 320 k-points) on 16 vCPUs (Intel Xeon), summing to 3.0 min.", "BoltzTraP2, band interpolation and Boltzmann transport (14 atoms, 5 bands, 333 irreducible k-points): 8 s on 4 vCPUs (AMD EPYC).", "Together these used 49 vCPU-minutes."]}}